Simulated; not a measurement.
{"formula": "WP2", "space_group": "Cmc2_1", "property": "surface energy and work function", "of": {"face": "(0 2 1)", "terminations": ["P, with P at 0.83 Å and W at 1.60 Å beneath it as cut", "P, with P at 1.12 Å and W at 1.45 Å beneath it as cut"]}, "method": {"name": "r²SCAN on a slab", "program": "dft", "known_error": "In our r²SCAN tests, work functions were 0.2 eV too low on average and up to 0.7 (37 faces of 16 crystals), and five elements' mean surface energies within 21% of measurement; compounds' are untested."}, "notes": ["The surface stress is rough: in our test on one face of a metal, it went from 0.8 to 1.9 N/m with the mesh and the thickness.", "The cut breaks 12.6 W–P (2.49 to 2.51 Å), 8.4 P–P (2.16 Å) and 4.2 W–W (3.25 Å) bonds per nm², for the two new faces together.", "The slab's two sides differ, so its energy and stress are their means, and any pair of numbers is in the order of the terminations.", "The slab is bare and stoichiometric. A learned potential (PET-OMat) chose its cut and starting positions, from which r²SCAN relaxed it, with its middle held. A reconstruction may have been missed, and no other thickness was tried.", "The values leave out spin–orbit coupling.", "The remaining notes are on the crystal's structure and ground state.", "A real form can lie above another if it is made at high pressure or temperature. DFT can also misrank two forms, as r²SCAN puts rutile above anatase, and hcp Co above bcc."], "caution": "Some of these results are doubtful; see the notes after them.", "structure": {"cell": {"a": 3.184, "b": 11.17, "c": 4.99}, "sites": [["W", "4a", 0, 0.0934, 0], ["P", "4a", 0, 0.2994, 0.1986], ["P", "4a", 0, 0.4308, 0.8815]], "relaxed_in": "r²SCAN", "starting_structure": "a measured one from the Crystallography Open Database", "slab": {"atoms": 24, "thickness_A": 14.9, "surface_cell": {"a": 3.18, "b": 7.66, "gamma": 102.0}}}, "values": {"mean_surface_energy_J_per_m2": 1.74, "work_function_eV": [5.34, 5.1], "mean_tensile_surface_stress_averaged_over_directions_N_per_m": 4.8, "outer_atoms_move_out_from_slab_middle_A": [{"P": -0.47}, {"P": -0.25}]}, "ground_state": {"method": "r²SCAN", "program": "dft", "energy_above_hull_meV_per_atom": 15, "magnetic_order": "none"}, "notes_on_the_results": {"notes": ["Relaxing moves P atoms by up to 1.2 Å, so the values are of a face that has rearranged, and may no longer end as it was cut.", "Another cut of this face gives 1.64 J/m², as the mean of its two sides.", "The remaining notes are on the crystal's structure and ground state.", "The crystal lies 15 meV per atom above another structure of this formula, one from our own calculations in space group P-6m2."]}, "run_times": {"this_property": ["The learned potential PET-OMat, first guess at the structure, which DFT may not use (6 atoms): 9 s on 4 vCPUs (AMD EPYC).", "The learned potential PET-OMat, screening and relaxations of candidate slabs, 3 runs (at most 112 atoms): from 32 s (1 face) to 1.8 min (13 faces) on 16 vCPUs (Intel Xeon), summing to 2.9 min.", "r²SCAN relaxation in a fixed cell, 5 runs (cell with vacuum): from 30 s (18 atoms, 96 k-points, 6 steps) to 1.8 min (48 atoms, 30 k-points, 6 steps) on 16 vCPUs (AMD EPYC), summing to 6.1 min.", "r²SCAN single point, 9 runs: from 14 s (6 atoms, 2,244 k-points) to 1.9 min (48 atoms, 72 k-points, cell with vacuum) on 16 vCPUs (AMD EPYC), summing to 6.6 min.", "Together these used 4.2 vCPU-hours.", "These runs were for 5 cuts of its faces together."]}}